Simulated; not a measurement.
{"formula": "K3Sr2TcO6", "space_group": "C2/m", "property": "magnetic ground state among collinear orders", "method": {"name": "r²SCAN", "program": "dft", "known_error": "On insulators without a U in our tests, it told rightly whether a magnet has a net moment or is an antiferromagnet in 124 of 135, missed measured ordered moments by 0.4 μB on average, and gave an order to 9 of 22 that really have none. Its competing phases and elements may have used any of our builds. Put on one zero, their energies agreed within 0.13 meV per atom in nine of ten, but about one magnetic run in fifty ended in another state."}, "notes": ["The moments are spins alone, and a site's is that within a sphere whose radius is about 0.4 of its atom's shortest bond. That holds only a third to three quarters of a 4d or 5d ion's spin.", "A label such as O1 counts that element's sites, in the structure's order."], "caution": "Some of these results are doubtful; see the notes after them.", "structure": {"cell": {"a": 6.067, "b": 10.455, "c": 6.429, "beta": 108.8}, "sites": [["K", "2a", 0, 0, 0], ["K", "4g", 0, 0.3384, 0], ["Sr", "4h", 0, 0.1657, 0.5], ["Tc", "2d", 0, 0.5, 0.5], ["O", "4i", 0.2805, 0, 0.6908], ["O", "8j", 0.197, 0.3647, 0.6863]], "relaxed_in": "r²SCAN", "starting_structure": "a calculated one from the Alexandria database"}, "values": {"magnetic_order": "antiferromagnetic", "kind_of_order_is_decided_in_this_method": true, "net_moment_μB_per_formula_unit": 0.0, "site_moments_μB": {"Tc": [1.14, -1.14], "O1": [0.08, -0.08], "O2": [0.04, -0.04]}, "list_of_orders": [{"order": "the ground state's order (spins opposed in none of the Tc–Tc pairs at 6.04 Å and all at 6.43 Å)", "energy_meV_per_magnetic_atom": -1.4}, {"order": "spins opposed in half of the Tc–Tc pairs at 6.04 Å and all at 6.43 Å", "energy_meV_per_magnetic_atom": -0.7}, {"order": "parallel spins", "energy_meV_per_magnetic_atom": 0}, {"order": "spins opposed in half of the Tc–Tc pairs at 6.04 Å and none at 6.43 Å", "energy_meV_per_magnetic_atom": 0.6}, {"order": "spins opposed in all of the Tc–Tc pairs at 6.04 Å and all at 6.43 Å", "energy_meV_per_magnetic_atom": 5.4}]}, "ground_state": {"method": "r²SCAN", "program": "dft", "energy_above_hull_meV_per_atom": 24}, "notes_on_the_results": {"notes": ["By their coarse meshes of k-points, the list's energies can be several meV off.", "Spins are parallel out to 6.07 Å, and opposed in all of the Tc–Tc pairs at 6.43 Å and in all at 7.28 Å. The spins form alternating (001) layers, 6.1 Å apart. With its spins parallel, the net moment is 2.00 μB per formula unit, which counts the spin outside the spheres too.", "This is the lowest state found from eight collinear starts. The list's distances and energies, per Tc, are from rougher runs with fewer k-points, on the structure relaxed from parallel spins. With the full k-points, and relaxed only where that promised a gain, this state lies 1.4 meV per Tc below parallel spins. Relaxing this order promised next to no gain, so its structure is the one to which the parallel start relaxed. The list leaves out further states, from +3.0 up.", "Without a U, the gap in r²SCAN of a compound with moments on an open d shell can be several times too narrow."]}}